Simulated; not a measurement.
{"formula": "Mg3ZnO4", "space_group": "Pmmm", "property": "electric field gradients and quadrupole couplings", "method": {"name": "r²SCAN", "program": "dft", "known_error": "In our tests on 74 crystals, 83 quadrupole couplings of various elements lay typically 10% from the measured ones, and within 25% four times in five, though small ones can be far off."}, "notes": ["The gradients are for atoms at rest. Vzz is the tensor's principal value of largest size. A coupling is the size of eQVzz/h, for the isotope's tabulated quadrupole moment Q (Stone, IAEA, INDC(NDS)-0833, 2021). A site's number counts its element's sites in the structure's order.", "The remaining notes are on the crystal's structure and ground state.", "The gap in r²SCAN is typically 20 to 30% too narrow, by our tests."], "caution": "Some of these results are doubtful; see the notes after them.", "structure": {"cell": {"a": 2.988, "b": 4.219, "c": 5.968}, "sites": [["Mg", "1a", 0, 0, 0], ["Mg", "2t", 0.5, 0.5, 0.2501], ["Zn", "1c", 0, 0, 0.5], ["O", "1e", 0, 0.5, 0], ["O", "1g", 0, 0.5, 0.5], ["O", "2s", 0.5, 0, 0.2447]], "relaxed_in": "r²SCAN", "starting_structure": "a calculated one from the Alexandria database"}, "values": {"sites": {"Mg1": {"Vzz_1e21_V_per_m2": -0.129, "asymmetry": 0.26, "isotope": "25Mg", "quadrupole_coupling_size_MHz": 0.619, "highest_NQR_line_MHz": 0.183}, "Mg2": {"Vzz_1e21_V_per_m2": 0.019, "asymmetry": 0.81, "isotope": "25Mg", "quadrupole_coupling_size_MHz": 0.091, "highest_NQR_line_MHz": 0.025}, "Zn": {"Vzz_1e21_V_per_m2": 0.44, "asymmetry": 0.63, "Vzz_axis": "along a", "isotope": "67Zn", "quadrupole_coupling_size_MHz": 1.31, "highest_NQR_line_MHz": 0.367}, "O1": {"Vzz_1e21_V_per_m2": 0.12, "asymmetry": 0.7, "isotope": "17O", "quadrupole_coupling_size_MHz": 0.074, "highest_NQR_line_MHz": 0.021}, "O2": {"Vzz_1e21_V_per_m2": 3.7, "asymmetry": 0.06, "isotope": "17O", "quadrupole_coupling_size_MHz": 2.29, "highest_NQR_line_MHz": 0.687}, "O3": {"Vzz_1e21_V_per_m2": -1.69, "asymmetry": 0.03, "isotope": "17O", "quadrupole_coupling_size_MHz": 1.05, "highest_NQR_line_MHz": 0.315}}}, "ground_state": {"method": "r²SCAN", "program": "dft", "energy_above_hull_meV_per_atom": 23, "magnetic_order": "none"}, "notes_on_the_results": {"notes": ["Where the asymmetry is near 1, Vzz's sign and axis say little."]}, "run_times": {"this_property": ["r²SCAN single point with electric field gradients (8 atoms, 490 k-points): 7 s on 4 vCPUs (AMD EPYC)."]}}